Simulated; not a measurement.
{"material": "amorphous Ge₃₂Te₃₅S₃₃", "nominal_atomic_percent": {"Ge": 32.0, "S": 33.0, "Te": 35.0}, "how_its_cells_were_made": "A learned potential (a NEP) cooled 6 melts of about 100 atoms (starting temperature 1200 K) at 0.7 K/ps, under 0.3 GPa, and another, PET-MAD, annealed them. VASP, in r²SCAN+rVV10 without spin, then relaxed each glass's atoms and volume at 0 K. The melts were cooled under a load, which was chosen to bring six trial glasses near their measured densities. So fast a quench leaves more disorder than a real glass has, and the composition may really crystallise or unmix.", "cell": "Number 1 of 6. One cell's values scatter about the glass's.", "atoms_in_the_cell": {"Ge": 32, "S": 33, "Te": 35}, "structure": {"method": "A learned potential's quench, last relaxed in r²SCAN+rVV10 by our DFT code.", "cubic_cell_side_angstrom": 14.538, "positions_angstrom": {"Ge": [[11.66, 8.14, 9.9], [5.75, 13.54, 9.2], [5.38, 8.73, 14.29], [12.7, 4.47, 2.41], [13.59, 13.5, 4.61], [7.27, 4.07, 2.93], [9.7, 6.77, 9.26], [10.35, 14.21, 12.37], [10.77, 11.46, 5.48], [7.35, 7.43, 11.74], [7.26, 0.09, 12.54], [2.76, 5.19, 9.05], [5.08, 5.07, 6.51], [4.45, 2.19, 8.33], [7.6, 13.08, 5.77], [3.94, 7.37, 11.54], [10.98, 8.56, 6.6], [1.37, 12.32, 11.87], [3.5, 7.96, 5.12], [4.79, 0.81, 11.96], [1.04, 10.27, 14.5], [0.2, 3.21, 1.86], [13.53, 1.24, 10.92], [4.33, 11.21, 6.19], [8.12, 1.66, 7.75], [13.97, 2.38, 5.14], [5.93, 2.56, 0.48], [5.25, 10.17, 2.96], [7.95, 8.04, 1.97], [12.35, 1.58, 14.46], [13.19, 9.68, 12.06], [7.81, 6.93, 5.83]], "S": [[9.04, 1.49, 12.35], [1.48, 4.52, 0.59], [4.28, 0.07, 7.72], [3.03, 3.08, 9.81], [2.2, 6.07, 11.03], [0.22, 10.73, 10.81], [7.58, 3.97, 0.62], [5.16, 10.71, 0.79], [1.09, 12.62, 14.03], [4.86, 2.8, 13.1], [1.25, 2.72, 3.8], [13.17, 10.12, 14.2], [3.41, 7.95, 13.64], [7.81, 7.93, 9.57], [5.03, 9.08, 6.26], [9.99, 6.51, 6.98], [7.33, 9.56, 3.5], [11.44, 14.09, 14.34], [4.84, 12.05, 4.11], [5.73, 11.62, 7.86], [14.34, 1.25, 0.85], [3.47, 8.82, 3.04], [6.66, 9.38, 12.58], [7.26, 4.73, 6.41], [4.66, 6.19, 8.38], [11.21, 10.05, 11.02], [12.74, 8.51, 7.96], [5.71, 5.96, 11.76], [12.63, 2.6, 12.49], [12.58, 0.93, 4.2], [4.0, 3.16, 6.37], [4.5, 6.04, 4.58], [6.18, 7.09, 1.01]], "Te": [[12.91, 6.81, 1.33], [1.41, 0.21, 10.9], [3.92, 11.53, 11.54], [9.07, 6.15, 3.4], [0.81, 10.59, 2.65], [12.56, 4.57, 5.0], [1.22, 7.99, 6.39], [1.65, 13.83, 5.06], [13.77, 3.22, 9.24], [8.56, 12.35, 12.34], [1.78, 11.58, 6.71], [9.71, 8.83, 0.18], [1.06, 6.58, 1.8], [9.96, 4.34, 10.18], [9.23, 10.34, 7.28], [4.07, 9.4, 9.85], [12.69, 12.59, 6.85], [11.74, 9.36, 4.24], [8.96, 2.11, 3.68], [10.4, 2.9, 7.91], [6.83, 0.06, 0.73], [4.61, 2.84, 2.68], [10.77, 3.29, 1.13], [4.24, 13.81, 14.44], [6.92, 1.28, 5.4], [6.6, 2.69, 9.61], [11.89, 13.86, 10.36], [9.66, 13.16, 3.93], [9.39, 6.61, 13.18], [0.5, 1.5, 7.36], [13.38, 7.13, 11.48], [1.05, 5.34, 7.06], [13.0, 12.06, 2.52], [2.88, 0.73, 1.81], [8.58, 13.75, 8.31]]}}, "density": {"method": "The volume that VASP's r²SCAN+rVV10 gave after the learned potential's quench.", "known_error": "It was about 4% under the measured density in 32 chalcogenide glasses and films.", "g_per_cm3": 4.24}, "thermal_conductivity": {"method": "Calculated by the harmonic theory of Allen and Feldman, in r²SCAN+rVV10 without spin, by our plane-wave PAW DFT code. That relaxed the cell's atoms again at its volume, to 0.003 eV/Å, and found its force constants by perturbation theory, at 300 eV and Γ. They were interpolated to 4×4×4 wavevectors, with the long-ranged forces of the Born charges. A mode's diffusivity sums its couplings to the others by the heat flux, and we gave that sum's delta function a Gaussian's standard deviation of 0.45 meV, which is four spacings of the lower half of the modes. The modes have Bose–Einstein statistics, and the structure is frozen at every temperature. Anharmonicity, the long free paths of sound waves, any electrons' heat and a film's interfaces are left out.", "known_error": "It usually reads low, and it failed its check on changes. For about 35 chalcogenide glasses and films at room temperature, it gave a median of about 0.75 of the measured value, and 0.6 to 1.15 for eight in ten. Most bulk selenides read about 0.7, as did Ge₂Sb₂Te₅, the best-measured film, while one laboratory's films and two Te-rich glasses mostly read high. It followed the changes among bulk Ge–Ga–Se glasses, but among like tellurides it did worse than assuming none. Other temperatures are unchecked, and many such glasses soften or crystallise below 600 K.", "at_300_k_w_per_m_k": 0.135, "along_x_y_and_z_at_300_k_w_per_m_k": [0.13, 0.136, 0.139], "by_temperature_w_per_m_k": {"100 K": 0.119, "150 K": 0.127, "200 K": 0.131, "250 K": 0.134, "300 K": 0.135, "400 K": 0.137, "500 K": 0.137, "600 K": 0.138}}, "dielectric_response": {"method": "Perturbation theory in r²SCAN+rVV10 by our DFT code, on one shifted k-point, with the ions' part from the harmonic modes at Γ. One soft mode can dominate that part in a cell.", "known_error": "These weren't checked against measurements, and defect levels in a quenched cell's gap can inflate them. In 99 chalcogenide cells the electronic constant was a median 6% above that of a method in VASP, and the static one 9%. In this cell, the program warned that the k-points may be too few for this response.", "electronic_dielectric_constant": 8.23, "static_dielectric_constant": 12.5, "mean_born_charges_e": {"Ge": 2.35, "S": -1.76, "Te": -0.49}}, "run_times": ["r²SCAN+rVV10 relaxation, perturbation theory with a field and Allen–Feldman sums in our DFT code (100 atoms): 881 s on 16 vCPUs (AMD EPYC)."]}